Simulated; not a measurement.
{"formula": "Al(HPO4)(H2PO4)·4H2O", "space_group": "P2_1", "property": "electric field gradients and quadrupole couplings", "method": {"name": "r²SCAN+rVV10", "program": "dft", "known_error": "In our tests on 74 crystals, 83 quadrupole couplings of various elements lay typically 10% from the measured ones, and within 25% four times in five, though small ones can be far off."}, "notes": ["The gradients are for atoms at rest. Vzz is the tensor's principal value of largest size. A coupling is the size of eQVzz/h, for the isotope's tabulated quadrupole moment Q (Stone, IAEA, INDC(NDS)-0833, 2021). A site's number counts its element's sites in the structure's order.", "Our tests had no ²H. Where water or a CH₃, NH₃ or NH₄ group turns, a measured coupling is an average, and can be far smaller.", "The remaining notes are on the crystal's structure and ground state.", "The gap in r²SCAN+rVV10 is typically 20 to 30% too narrow, by our tests."], "caution": "Some of these results are doubtful; see the notes after them.", "values": {"sites": {"Al": {"Vzz_1e21_V_per_m2": 0.58, "asymmetry": 0.44, "Vzz_axis": "at 86° to its shortest bond (to O)", "isotope": "27Al", "quadrupole_coupling_size_MHz": 2.06, "highest_NQR_line_MHz": 0.596}, "H1": {"Vzz_1e21_V_per_m2": 0.95, "asymmetry": 0.39, "isotope": "2H", "quadrupole_coupling_size_MHz": 0.066, "highest_NQR_line_MHz": 0.056}, "H2": {"Vzz_1e21_V_per_m2": 3.09, "asymmetry": 0.16, "isotope": "2H", "quadrupole_coupling_size_MHz": 0.213, "highest_NQR_line_MHz": 0.169}, "H3": {"Vzz_1e21_V_per_m2": 3.39, "asymmetry": 0.15, "isotope": "2H", "quadrupole_coupling_size_MHz": 0.234, "highest_NQR_line_MHz": 0.185}, "H4": {"Vzz_1e21_V_per_m2": 3.07, "asymmetry": 0.14, "isotope": "2H", "quadrupole_coupling_size_MHz": 0.212, "highest_NQR_line_MHz": 0.166}, "H5": {"Vzz_1e21_V_per_m2": 2.97, "asymmetry": 0.15, "isotope": "2H", "quadrupole_coupling_size_MHz": 0.205, "highest_NQR_line_MHz": 0.162}, "H6": {"Vzz_1e21_V_per_m2": 3.46, "asymmetry": 0.11, "isotope": "2H", "quadrupole_coupling_size_MHz": 0.239, "highest_NQR_line_MHz": 0.186}, "H7": {"Vzz_1e21_V_per_m2": 3.78, "asymmetry": 0.1, "isotope": "2H", "quadrupole_coupling_size_MHz": 0.261, "highest_NQR_line_MHz": 0.202}, "H8": {"Vzz_1e21_V_per_m2": 2.73, "asymmetry": 0.12, "isotope": "2H", "quadrupole_coupling_size_MHz": 0.189, "highest_NQR_line_MHz": 0.147}, "H9": {"Vzz_1e21_V_per_m2": 2.66, "asymmetry": 0.12, "isotope": "2H", "quadrupole_coupling_size_MHz": 0.184, "highest_NQR_line_MHz": 0.144}, "H10": {"Vzz_1e21_V_per_m2": 3.42, "asymmetry": 0.13, "isotope": "2H", "quadrupole_coupling_size_MHz": 0.237, "highest_NQR_line_MHz": 0.185}, "H11": {"Vzz_1e21_V_per_m2": 3.56, "asymmetry": 0.12, "isotope": "2H", "quadrupole_coupling_size_MHz": 0.246, "highest_NQR_line_MHz": 0.192}, "P1": {"Vzz_1e21_V_per_m2": -2.56, "asymmetry": 0.19}, "P2": {"Vzz_1e21_V_per_m2": 2.1, "asymmetry": 0.42}, "O1": {"Vzz_1e21_V_per_m2": 9.88, "asymmetry": 0.11, "isotope": "17O", "quadrupole_coupling_size_MHz": 6.12, "highest_NQR_line_MHz": 1.83}, "O2": {"Vzz_1e21_V_per_m2": 10.0, "asymmetry": 0.12, "isotope": "17O", "quadrupole_coupling_size_MHz": 6.22, "highest_NQR_line_MHz": 1.86}, "O3": {"Vzz_1e21_V_per_m2": 9.5, "asymmetry": 0.82, "isotope": "17O", "quadrupole_coupling_size_MHz": 5.88, "highest_NQR_line_MHz": 1.6}, "O4": {"Vzz_1e21_V_per_m2": 8.4, "asymmetry": 0.49, "isotope": "17O", "quadrupole_coupling_size_MHz": 5.2, "highest_NQR_line_MHz": 1.49}, "O5": {"Vzz_1e21_V_per_m2": 9.57, "asymmetry": 0.31, "isotope": "17O", "quadrupole_coupling_size_MHz": 5.93, "highest_NQR_line_MHz": 1.75}, "O6": {"Vzz_1e21_V_per_m2": 9.65, "asymmetry": 0.35, "isotope": "17O", "quadrupole_coupling_size_MHz": 5.98, "highest_NQR_line_MHz": 1.75}, "O7": {"Vzz_1e21_V_per_m2": -14.4, "asymmetry": 0.55, "isotope": "17O", "quadrupole_coupling_size_MHz": 8.9, "highest_NQR_line_MHz": 2.54}, "O8": {"Vzz_1e21_V_per_m2": -14.1, "asymmetry": 0.55, "isotope": "17O", "quadrupole_coupling_size_MHz": 8.73, "highest_NQR_line_MHz": 2.49}, "O9": {"Vzz_1e21_V_per_m2": 11.1, "asymmetry": 0.97, "isotope": "17O", "quadrupole_coupling_size_MHz": 6.87, "highest_NQR_line_MHz": 1.82}, "O10": {"Vzz_1e21_V_per_m2": 11.1, "asymmetry": 0.95, "isotope": "17O", "quadrupole_coupling_size_MHz": 6.89, "highest_NQR_line_MHz": 1.84}, "O11": {"Vzz_1e21_V_per_m2": -12.6, "asymmetry": 0.85, "isotope": "17O", "quadrupole_coupling_size_MHz": 7.79, "highest_NQR_line_MHz": 2.11}, "O12": {"Vzz_1e21_V_per_m2": -12.8, "asymmetry": 0.84, "isotope": "17O", "quadrupole_coupling_size_MHz": 7.94, "highest_NQR_line_MHz": 2.16}}}, "structure": {"cell": {"a": 7.23, "b": 7.409, "c": 8.324, "beta": 106.36}, "sites": [["Al", "2a", 0.0008, 0.0004, 0.2481], ["H", "2a", 0.014, 0.0026, 0.7478], ["H", "2a", 0.1882, 0.7227, 0.2033], ["H", "2a", 0.1891, 0.774, 0.7025], ["H", "2a", 0.284, 0.8929, 0.1389], ["H", "2a", 0.284, 0.6038, 0.6388], ["H", "2a", 0.3588, 0.5026, 0.4187], ["H", "2a", 0.3702, 0.9968, 0.9214], ["H", "2a", 0.4396, 0.1763, 0.1418], ["H", "2a", 0.4399, 0.323, 0.6421], ["H", "2a", 0.4325, 0.4472, 0.9479], ["H", "2a", 0.44, 0.0525, 0.4527], ["P", "2a", 0.189, 0.164, 0.6143], ["P", "2a", 0.1909, 0.3407, 0.1175], ["O", "2a", 0.0508, 0.3169, 0.6143], ["O", "2a", 0.054, 0.1849, 0.1161], ["O", "2a", 0.157, 0.0052, 0.727], ["O", "2a", 0.1598, 0.4976, 0.2281], ["O", "2a", 0.1811, 0.0999, 0.4393], ["O", "2a", 0.1807, 0.4004, 0.9395], ["O", "2a", 0.2031, 0.6425, 0.7107], ["O", "2a", 0.2038, 0.8551, 0.2112], ["O", "2a", 0.4039, 0.217, 0.702], ["O", "2a", 0.4066, 0.2834, 0.2014], ["O", "2a", 0.4295, 0.5094, 0.5378], ["O", "2a", 0.4354, 0.9881, 0.0405]], "relaxed_in": "r²SCAN+rVV10", "starting_structure": "a guess, made by putting other elements into another crystal's structure, and relaxing or resizing it with learned potentials"}, "ground_state": {"method": "r²SCAN+rVV10", "program": "dft", "energy_above_hull_meV_per_atom": 0, "magnetic_order": "none"}, "notes_on_the_results": {"notes": ["By Löwdin's projections, Al's p orbital along the axis of Vzz holds 0.40 electrons, and the two across it 0.41 each on average. These counts move charge from anions to cations, so they compare only between sites with like neighbours, and to about 0.03 electron. In our tests an imbalance of under 0.2 electron followed the gradient poorly.", "Where the asymmetry is near 1, Vzz's sign and axis say little."]}, "run_times": {"this_property": ["r²SCAN+rVV10 single point with electric field gradients (52 atoms, 100 k-points): 26 s on 16 vCPUs (Intel Xeon).", "r²SCAN+rVV10 single point (52 atoms, 100 k-points): 77 s on 16 vCPUs (Intel Xeon).", "Together these used 27 vCPU-minutes."]}}